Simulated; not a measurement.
{"formula": "SrLaInO4", "space_group": "Pca2_1", "property": "spin–orbit splittings at the band edges", "method": {"name": "r²SCAN with spin–orbit coupling", "program": "dft", "known_error": "In our tests on 11 semiconductors with no atom heavier than tellurium, r²SCAN's split-off energies were typically 5% under the measured ones (in Carrier and Wei, arXiv:cond-mat/0403409), while its gaps are usually too narrow, and its spin splittings have had only one test against measurement (Sakano et al., arXiv:1205.3005)."}, "notes": ["The bands, and so the gap, were made self-consistent with spin–orbit coupling, with no atom moved.", "The remaining notes are on the crystal's structure and ground state.", "The gap in r²SCAN is typically 20 to 30% too narrow, by our tests."], "values": {"r²SCAN_gap_without_the_coupling_eV": 3.49, "r²SCAN_gap_with_the_coupling_eV": 3.49, "valence_top_at": "Γ", "conduction_bottom_at": "Γ", "valence_spin_splitting_meV": 0, "valence_spin_splitting_coefficient_α_eV_Å": "under 0.05", "conduction_spin_splitting_meV": 0, "conduction_spin_splitting_coefficient_α_eV_Å": "under 0.05"}, "structure": {"cell": {"a": 12.557, "b": 5.945, "c": 5.86}, "sites": [["Sr", "4a", 0.1477, 0.2067, 0], ["La", "4a", 0.146, 0.6932, 0.4808], ["In", "4a", 0.0005, 0.2461, 0.4895], ["O", "4a", 0.0281, 0.46, 0.7804], ["O", "4a", 0.0324, 0.9511, 0.69], ["O", "4a", 0.1696, 0.3008, 0.4138], ["O", "4a", 0.1744, 0.7756, 0.0823]], "relaxed_in": "r²SCAN", "starting_structure": "a calculated one from the Materials Project"}, "ground_state": {"method": "r²SCAN", "program": "dft", "energy_above_hull_meV_per_atom": 35, "magnetic_order": "none"}, "notes_on_the_results": {"notes": ["Without the coupling, neither edge is a threefold level that lies clear of the other bands, so no split-off energy is given.", "Spins at the valence edge: the band's two branches lie within 1 meV of each other. Near Γ they have no splitting that is linear in k, or one with a coefficient under 0.05 eV Å. The fit gives about 0.014, which is too small to be resolved here.", "Spins at the conduction edge: the band's two branches lie within 1 meV of each other. Near Γ they have no splitting that is linear in k, or one with a coefficient under 0.05 eV Å. The fit gives about 0.015, which is too small to be resolved here."]}, "run_times": {"this_property": ["r²SCAN+SOC single point with band energies (28 atoms, 24 k-points, with a search for the band edges over many further k-points): 3.6 min on 16 vCPUs (AMD EPYC)."]}}